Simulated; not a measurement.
{"title": "Electromigration: the electrons' wind on Pt as it jumps into a vacancy of Pt2Si", "method": "Plane-wave PAW DFT, at 570 eV with a Fermi–Dirac smearing of 0.1 eV and no spin–orbit coupling, in a cell of 96 sites at the cold lattice. r²SCAN relaxed this named jump's ends, from shaken starts, and its path, by a nudged elastic band of five images that also tried three routes to the side, and searched its start and top for lower electronic states. Other routes through the crystal weren't searched here. On a spline through that band, and with no further relaxation, 13 images (half of them by symmetry) gave self-consistent Hamiltonians on 4×4×4 k-points, which the program projected on s, p and d orbitals on 2×2×2. The highest energy is that of a parabola through the top three. The wind is from our own script, and not from that program. It sets each Hamiltonian into the infinite crystal, solves for the scattered waves at the Fermi level (broadened by 0.06 eV) to all orders, fills them as a current would with one relaxation time for all, and sums their work on the atom and its yielding neighbours. Between images it interpolates the Hamiltonians by a cubic, and takes more points of that wherever the force peaks. PBEsol, RPBE and LAK take the same path, scaled to each one's own volume of the crystal, and start from the same spin state. This is a jump in the bulk, whereas atoms in a thin line mostly move along its boundaries and faces. LAK's energies aren't given.", "our tests": "From cells of 64 sites to ones of 108 or 125, r²SCAN's K changed by 1 to 11% for the own atoms of Al, Cu and Mo, by 9 µΩ·cm (over half of a value near zero) for Rh's, and by 40% for Ni in NiAl. From about 100 sites to twice as many, it changed by 7% for that jump and by 4% for one of Al in CuAl2. Twice as many images changed it by 2% or less for Mn in Cu and Nb in Al3Nb, by 3 and 12 µΩ·cm (17% and nearly all, of values near zero) for Ir in IrAl and Rh in RhSi, and by 6 to 48% for Co in Cu, Rh, Ir, W and Co2Si, whose electronic state seems to switch on the way. A band of 11 images changed it by at most 5% in five crooked jumps, and twice the broadening raised Mo's by 11%. On unrelaxed jumps in PBEsol, a rough second route through the program's own linear response gave the force at the top within about 15% in Cu and Al and 35% in Mo. The single relaxation time is untested, and matters most where electrons and holes nearly cancel.", "lab check": "This method missed its lab check. Against 14 firmly measured effective charges times resistivities, nearly all in noble or simple metals, the main method had the wrong sign in 1 (sodium, whose cold cell distorted), and erred by a factor of 1.7 on average, with a wrong sign counted as tenfold. Against 14 less certain ones it had the wrong sign in 4, and the factor was 3.3. In transition metals its sign was wrong in 3 of 4. Most measurements include the direct force, and laboratories differ severalfold. We found none for Ru, Mo, Rh, Ir, W or a compound.", "host": {"formula": "Pt2Si", "structure": "space group I4/mmm", "space group": "I4/mmm (139)", "a, b and c in r²SCAN, Å": [3.945, 3.945, 5.954]}, "jump": {"sites": "from the Pt site to another", "length, Å": 2.98, "in units of a, b and c": [0.0, 0.0, -0.5], "its path, in r²SCAN": "With its copies this jump leads only along chains. The path bends 1.2 Å off the straight line. It passes through a well 0.3 eV deep, and so is really more than one hop."}, "result": {"about": "K is the current's work over the whole jump, divided by the jump's length, the charge e and the current density. It's negative where the atom is pushed along the electrons' flow, towards the anode, and K over the metal's resistivity is the wind's part of this jump's effective charge Z*. The field's direct force isn't in it. An element's measured Z* combines all the jumps that carry it through the crystal, and a solute's also has the flow of vacancies around it.", "the wind's coefficient K, in µΩ·cm, for a current along the jump": {"r²SCAN": 15, "PBEsol": 12, "RPBE": 14, "LAK": 18}, "K with the Fermi level 0.05 eV lower and higher, in r²SCAN": [7, 22], "direction": "The direction is uncertain, as a value lies within 20 µΩ·cm of zero or changes sign with the Fermi level. K's real sign may be the opposite, since this method often had the wrong sign against the few, uncertain measurements in transition metals. This record's doubts may reach the sign too.", "the size of its mean force at 10 MA/cm², in r²SCAN, eV/µm": 0.015, "the highest energy over the start, with no current, eV": {"r²SCAN": 1.8, "PBEsol": 1.82, "RPBE": 1.55}, "rates": {"about": "The common logarithm of (kT/h) exp(−E/kT), per second, for this jump once the vacancy is there, with the highest energy as E. The prefactor is assumed, so it may be a power of ten or two off. In our tests, larger cells changed such barriers by up to 7%, or by up to about 2.5 powers of ten at 105 °C.", "105 °C": {"r²SCAN": -11.1, "PBEsol": -11.4, "RPBE": -7.8}, "400 °C": {"r²SCAN": -0.3, "PBEsol": -0.5, "RPBE": 1.5}}}, "along the path, in r²SCAN": {"the atom's progress along the jump at each image, Å": [-0.01, 0.26, 0.54, 0.81, 1.07, 1.3, 1.5, 1.7, 1.93, 2.18, 2.46, 2.72, 2.98], "energy at each image, eV": [0.0, 0.27, 0.88, 1.57, 1.8, 1.58, 1.5, 1.58, 1.8, 1.57, 0.88, 0.27, 0.0], "K in each stretch between images, µΩ·cm": [103, 143, 114, 47, -206, -208, -208, -208, 48, 115, 146, 107], "its nearest atoms in r²SCAN, Å": {"at the start": ["2 Si at 2.43", "2 Si at 2.47", "4 Pt at 2.78"], "at the top": ["2 Si at 2.30", "1 Si at 2.60", "2 Pt at 2.70"]}, "the whole defect's resistivity, µΩ·cm per at.%": {"by our script, with Ziman's formula, along the jump": {"at the start": 4.72, "at the middle image": 7.87}}}, "doubts": ["Some of these results are doubtful; see the notes after them."], "series": ["The electrons' wind on the host atoms in conductors for wiring"], "structures, in r²SCAN": {"crystal": {"primitive vectors, Å": [[-3.9455, 0.0, 0.0], [0.0, 3.9455, 0.0], [1.9727, -1.9727, -2.9772]], "atoms, Å": ["Si 0 0 0", "Pt -1.9727 0 -1.4886", "Pt 0 1.9727 -1.4886"], "supercell, in primitive vectors": [[-2, -2, -4], [-1, -1, 2], [-3, 1, -2]]}, "the jump's two sites, Å": [[-1.9727, -0.0, -1.4886], [-1.9727, -0.0, -4.4658]], "the atom and its nearest at the start, from its first site": ["Pt 0 0 0.006", "Si -0.001 -1.877 -1.542", "Si -0.001 1.876 -1.542", "Si -1.982 0 1.485", "Si 1.983 0 1.485", "Pt 1.971 -1.965 -0.012", "Pt -1.971 1.965 -0.011", "Pt -1.971 -1.966 -0.012", "Pt 1.971 1.965 -0.012", "Pt 0.001 0 2.976", "Pt 0 3.925 -0.034", "Pt 0 -3.925 -0.034", "Pt -3.951 0 -0.01", "Pt 3.951 0 -0.009"], "the atom and its nearest at the top, from its first site": ["Pt -0.683 0 -1.955", "Si 0.079 -2.115 -1.457", "Si 0.08 2.115 -1.457", "Si -1.79 0 -4.312", "Pt -2.042 2.076 -3.01", "Pt -2.042 -2.076 -3.009", "Pt -1.933 1.935 -0.02", "Pt -1.933 -1.935 -0.02", "Pt -3.925 0 -2.983", "Pt 1.942 -1.943 -2.995", "Pt 1.942 1.943 -2.995", "Si 1.922 0 -4.454", "Si -1.916 0 1.447", "Pt -3.931 0 -0.016", "Si -3.942 -1.994 -1.487", "Si -3.942 1.994 -1.487", "Pt 1.97 -1.97 0.041", "Pt 1.97 1.97 0.041", "Pt 0.015 0 -5.95", "Pt 0.003 3.973 -2.998", "Pt 0.003 -3.973 -2.998"]}, "notes_on_the_results": {"doubts": ["Our script's resistivity of the defect at rest is 53% above that of the program's own solver, so its models or its single relaxation time may not suit this case."]}, "run_times": ["r²SCAN relaxation of the perfect crystal (3 atoms): 18 s on 8 vCPUs (AMD EPYC).", "r²SCAN relaxations and nudged elastic band in the DFT code (95 atoms): 7,532 s on 16 vCPUs (Intel Xeon).", "r²SCAN single points along a jump, with their models in local orbitals, in the DFT code (95 atoms): 2,883 s on 32 vCPUs (AMD EPYC 9755).", "PBEsol stresses of the perfect crystal, for its volume, in the DFT code (3 atoms): 26 s on 8 vCPUs (AMD EPYC).", "PBEsol single points along a jump, with their models in local orbitals, in the DFT code (95 atoms): 2,537 s on 32 vCPUs (AMD EPYC 9755).", "RPBE stresses of the perfect crystal, for its volume, in the DFT code (3 atoms): 25 s on 8 vCPUs (AMD EPYC).", "RPBE single points along a jump, with their models in local orbitals, in the DFT code (95 atoms): 3,591 s on 32 vCPUs (Intel Xeon).", "LAK stresses of the perfect crystal, for its volume, in the DFT code (3 atoms): 37 s on 8 vCPUs (AMD EPYC).", "LAK single points along a jump, with their models in local orbitals, in the DFT code (95 atoms): 1,100 s on 32 vCPUs (AMD EPYC).", "r²SCAN residual resistivity in the DFT code (95 atoms): 590 s on 16 vCPUs (Intel Xeon)."]}